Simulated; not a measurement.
{"fragment": "CH2CCH", "formula": "C3H3", "face": "NiSi(010)", "about": "Part of a network of reactions for the thermal atomic layer deposition of NiSi on itself. The slab was cut from the crystal at rev-vdW-DF2's lattice (a = 5.156, b = 3.364, c = 5.600 Å), and is 6.7 Å thick, with its lowest 40% of atoms held and Ni and Si outermost. In rev-vdW-DF2 its surface energy is 16% above that of the lowest face that was tried, (111), at chemical potentials midway between those of the film's equilibria with its two neighbouring solids. In rev-vdW-DF2's tests of this slab with Cl, CO and an adatom, a finer k-mesh than the energies' moved an energy of adsorption by up to 0.01 eV (0.9%), a wider cell (where the site was the same) by 0.05 eV (3.9%), and more held layers by 0.03 eV (2.3%), where the percentages are of those energies' mean size. Large adsorbates in the wide cell also shift the top atoms sideways, by up to 0.5 Å, which those tests don't cover. ", "method": "Plane-wave PAW DFT. rev-vdW-DF2 made the structures and vibrations, from starts that learned potentials proposed, and r²SCAN+rVV10, optB88-vdW and RPBE are single points on those structures. optB88-vdW is close kin to rev-vdW-DF2, so their agreement shows little, and RPBE has no dispersion, so it binds large fragments too weakly. A star marks what is adsorbed. Each fragment is alone in its cell on a clean face, where a film that grows is crowded and rough. Energies are electronic, with no zero-point energy unless they say so. The slab is Ni40Si40, with its lowest 32 atoms held, in a cell of 1.16 nm² by 22.5 Å, with a dipole correction. Its k-mesh is 2×2 shifted for structures and 3×3 shifted for energies, which are extrapolated from a Gaussian smearing of 0.2 eV. Each energy had a search for lower electronic states. rev-vdW-DF2's also tested for a magnet, and the other methods have spin only where it found one. Free molecules and solids were relaxed in rev-vdW-DF2 too, in cells and meshes of their own, and each method has one cutoff for them and the slab. Atoms count as bonded within 1.22 times the sum of their covalent radii plus 0.1 Å, and hollows of different stacking aren't told apart. Wavenumbers are with the slab held still, so by the reduced mass the stretch of a bond to one of its atoms is too low, by up to about half where that atom is much the lighter.", "search": "The learned potential PET-MAD relaxed 112 starts, which were made by docking it at random sites. It then tried 64 changes to the lowest. Another learned potential relaxed 144 more starts. DFT relaxed 2 of the proposed structures.", "known_errors": ["Against 9 binding energies of H, O and small molecules on Ru, Rh and Ir, derived from measurements, the mean absolute error was 0.33 eV (29% of the mean size) in rev-vdW-DF2, 0.49 (43%) in r²SCAN+rVV10, 0.33 (29%) in optB88-vdW and 0.29 (25%) in RPBE. In rev-vdW-DF2, all of them were too strong. RPBE's error is mostly that of NH₃ and two alkanes, which it binds too weakly or not at all. In rev-vdW-DF2, 7 differences between them of over 0.2 eV (0.61 on average) were 25% off, and 100% had the right sign. So rev-vdW-DF2 missed our pass mark (0.2 eV and 25%, with differences under 50% off and 85% right in sign). Trends between faces are barely tested. No measured case had a halogen, a precursor or a large ligand, or was on Mo or a compound.", "A random 75 early fragments were searched again, about three times as hard and from another seed. In rev-vdW-DF2 that found a state over 0.1 eV lower (3% of a mean formation energy) in 6 of them, by at most 0.8 eV. The larger ones among them had had about 50 to 65 starts on PET-MAD, where later ones have 112."], "formation_energy_eV": {"reaction": "3 CH4(g) → CH2CCH* + 4.5 H2(g)", "rev-vdW-DF2": 2.53, "r²SCAN+rVV10": 2.66, "optB88-vdW": 2.54, "RPBE": 3.56, "range": "1.03 eV, 36% of their mean size (0.13 eV without RPBE)", "signs": "agree"}, "in_rev-vdW-DF2": {"bonded": "C to 1 Ni and 1 Si; C to 1 Si (×2)", "bonds_to_the_slab_Å": {"C1–Si(s)": [1.9], "C1–Ni(s)": [2.16], "C3–Si(s)": [1.9], "C4–Si(s)": [2.0]}, "own_bonds_Å": {"C1–H2": 1.1, "C1–C3": 1.39, "C3–C4": 1.49, "C4–H5": 1.1, "C4–H6": 1.1}, "bader_charge_e": -1.84, "bader_charges_e": {"C1": -0.75, "H2": 0.05, "C3": -0.66, "C4": -0.54, "H5": 0.03, "H6": 0.04}, "work_function_eV": {"clean": 5.01, "with_it": 4.64}, "d_band_centre_of_the_bonded_atoms_when_clean_eV": -1.77, "largest_move_of_a_slab_atom_Å": 0.23, "poses_and_their_eV_above_it_on_the_structures_mesh": [["C to 1 Ni and 1 Si; C to 1 Si (×2)", 0.0], ["C to 1 Ni and 1 Si (×2); C to 1 Si", 0.25]], "structure_Å": "C1 0.00 0.00 1.48; H2 0.59 -0.12 2.39; C3 -0.67 1.19 1.21; C4 -0.44 2.56 1.75; H5 0.37 2.64 2.49; H6 -1.38 3.00 2.14; Si(s) 0.03 -1.32 0.10; Ni(s) 1.45 0.47 -0.05; Si(s) -2.03 1.27 -0.11; Si(s) 0.07 3.65 0.14"}, "run_times": ["a search for a fragment's poses with the learned potential PET-MAD (86 atoms): 907 s on 16 vCPUs (Intel Xeon).", "relaxations with a learned potential, and not DFT (86 atoms): 23 s on one shared H100.", "rev-vdW-DF2 relaxation of a slab, 3 runs (80 to 86 atoms): 40 to 291 s each on 16 vCPUs (Intel Xeon).", "rev-vdW-DF2 single point on a slab, with a search for lower electronic states, 3 runs (80 to 86 atoms): 25 to 288 s each on 16 vCPUs (AMD EPYC, Intel Xeon).", "r²SCAN+rVV10 single point on a slab, with a search for lower electronic states, 2 runs (80 to 86 atoms): 241 to 243 s each on 16 vCPUs (Intel Xeon).", "optB88-vdW single point on a slab, with a search for lower electronic states, 2 runs (80 to 86 atoms): 48 to 161 s each on 16 vCPUs (Intel Xeon).", "RPBE single point on a slab, with a search for lower electronic states, 2 runs (80 to 86 atoms): 28 to 47 s each on 16 vCPUs (AMD EPYC).", "rev-vdW-DF2 force constants of an adsorbate by finite differences in the DFT code (86 atoms): 963 s on 16 vCPUs (AMD EPYC)."]}